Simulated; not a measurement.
{"formula": "K2AgVS4", "space_group": "Fddd", "property": "the gap and the moments in a hybrid functional", "method": {"name": "a hybrid functional, starting from the crystal as relaxed in r²SCAN+rVV10", "program": "dft", "settings": {"hybrid": "r2SCANh"}, "run_in": "r²SCANh", "as_run": ["The DFT code calculated the crystal as relaxed in r²SCAN+rVV10, with no atom moved, in r²SCANh, which has 10% exact exchange at every range, with the rest of exchange and correlation from r²SCAN."], "in_general": "Bands and any moments are made self-consistent in the hybrid from the ground state's magnetic order, with atoms held and without spin–orbit coupling. The less a crystal screens, the more exact exchange it needs. In our tests against 125 nonmagnetic solids' measured gaps, HSE06 was mostly nearer where PBE0 gave under 5 eV, which averaged 0.5 too wide. PBE0 was nearer above. Beyond 6.5 eV both fell short. The DFT code gives the levels and the moments, and our own scripts find the band edges among them."}, "notes": ["The DFT code calculated the crystal as relaxed in r²SCAN+rVV10, with no atom moved, in r²SCANh, which has 10% exact exchange at every range, with the rest of exchange and correlation from r²SCAN."], "structure": {"origin_choice": 2, "cell": {"a": 5.765, "b": 12.811, "c": 21.943}, "sites": [["K", "16g", 0.125, 0.125, 0.443], ["Ag", "8a", 0.125, 0.125, 0.125], ["V", "8b", 0.125, 0.125, 0.625], ["S", "32h", 0.0787, 0.2733, 0.9332]], "relaxed_in": "r²SCAN+rVV10", "starting_structure": "a measured one from the Crystallography Open Database"}, "values": {"band_gap_by_r²SCANh_in_eV": 2.2}, "notes_on_the_results": {"notes": ["Band gap (r²SCANh): 2.20 eV, indirect, from a point near k = (0.49, 0, 0) to Γ. The least direct gap is 2.27 eV, at a point near k = (0.49, 0, 0). r²SCAN+rVV10's own gap is 1.53 eV, and its least direct gap is 1.61 eV. Here k is in the reciprocal axes of the conventional cell."]}, "run_times": {"this_calculation": ["r²SCANh single point with band energies (16 atoms, 45 k-points, bands at 5 k-points): 47 s on 16 vCPUs (AMD EPYC)."]}}